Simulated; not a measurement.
{"formula": "CuAu4Al3", "space_group": "I4/mmm", "property": "orbital make-up of the electronic states", "method": {"name": "r²SCAN, with Löwdin's projections of the states", "program": "our DFT code", "known_error": "In our tests on 61 crystals, our DFT code and VASP agreed within 0.05 eV on a centre and 1 point on a share nine times in ten, but another choice of orbitals often changes a share by 10 to 60% of itself, and typically moves a centre by 0.1 eV, or by 0.3 for an early metal's d and 0.7 for a metal's p."}, "notes": ["Our DFT code projects the states on free atoms' orbitals, made orthogonal by Löwdin's method, and our own script averages over energy, so counts and shares are approximate.", "A shell's centre is the mean energy of the middle 80% of its filled states, over all its element's atoms, and its marks are the means around their 10% and 90% points. Its count includes its share of the bonds, so a formally empty shell has one too.", "Energies are from the Fermi level, and states are counted down to −12 eV, or −17 for Al 3p. A shell may have gaps between its marks, so its centre is a mean and needn't be a level. Weight in a distant band can pull a mark far out, and the centre too.", "Densities of states are of both spins, and are converged to about 5%, except beside narrow peaks and in dips. Those at the Fermi level are averaged over about 0.1 eV, so beside a steep edge they take in its tail.", "These states are calculated without spin–orbit coupling, which would split Au 5d."], "caution": "Some of these results are doubtful; see the notes after them.", "structure": {"cell": {"a": 4.532, "c": 12.121}, "sites": [["Cu", "2a", 0, 0, 0], ["Au", "8g", 0, 0.5, 0.1256], ["Al", "2b", 0, 0, 0.5], ["Al", "4e", 0, 0, 0.2445]], "relaxed_in": "r²SCAN", "starting_structure": "a calculated one from the Alexandria database"}, "values": {"filled_shells": {"Cu 3d": {"electrons_per_atom": 9.8, "centre_eV": -3.01, "lower_mark_eV": -4.7, "upper_mark_eV": -2.3}, "Au 5d": {"electrons_per_atom": 9.6, "centre_eV": -5.91, "lower_mark_eV": -7.5, "upper_mark_eV": -3.9}, "Al 3p": {"electrons_per_atom": 2.5, "centre_eV": -4.95, "lower_mark_eV": -9.1, "upper_mark_eV": -1.0}}, "states_at_the_fermi_level_per_eV_per_atom": 0.22, "mean_states_per_eV_per_atom_in_ranges_from_the_fermi_level": {"−1.5 to 0 eV": 0.26, "−0.3 to 0 eV": 0.21, "0 to 0.3 eV": 0.23, "0 to 1.5 eV": 0.27}, "shares_at_the_fermi_level_percent": {"Al 3p": 40, "Au 5d": 14, "Cu 3d": 4, "the rest": 42}, "states_at_the_fermi_level_per_eV_per_atom_of_its_element": {"Cu 3d": 0.062, "Au 5d": 0.06, "Al 3p": 0.23}}, "ground_state": {"method": "r²SCAN", "program": "our DFT code", "energy_above_hull_meV_per_atom": 68, "magnetic_order": "none"}, "notes_on_the_results": {"notes": ["Within 1.5 eV of the Fermi level the density of states, per eV and atom and averaged over about 0.1 eV, is highest (0.38) at the upper end of that range. Within 1.5 eV of the Fermi level it is lowest (0.20) at −0.05 eV.", "The rest of the states lies in shells that aren't named, such as most elements' outer s, or in no orbital, as between the atoms. At the Fermi level it is so large that the named shells are a poor description. Most metals' empty p shells aren't projected on, so their neighbours' counts and shares take in part of that weight."]}, "run_times": {"this_property": ["Our DFT code, r²SCAN single point with density of states (8 atoms, 9×9×9 k-mesh, 16×16×16 k-mesh for the density of states): 14 s on 16 vCPUs (AMD EPYC)."]}}